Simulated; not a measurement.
{"film": "fluorosilicate glass (SiOF) with 7% F", "gas": "H₂", "method": "Plane-wave PAW DFT in VASP 6.6.1, at Γ, in fixed periodic cells with one neutral molecule or atom of the gas. The learned potential PET-MAD-S 1.6, with D3, proposed the sites and paths, and chose the optimiser's steps. Any structure here was then relaxed on r²SCAN+rVV10's own forces, with a cutoff of 400 eV and VASP's standard PAW datasets for most non-metals. Those settings also gave the vibrations, and leave multiple bonds such as N₂'s about 1% too long. Energies are single points at those structures, with more accurate datasets and a cutoff of 600 eV, in r²SCAN+rVV10, rev-vdW-DF2, PBE0-D3(BJ) and r²SCAN. The last lacks long-range dispersion, and any of them may prefer another site or path than the first's. Spin is assumed to be absent. Energies have no zero-point or thermal term, unless they say so.", "cells": "The film is modelled by 5 periodic cells, with no surface, which were chosen from 12 for a low energy and a wide gap. Each was built from chosen groups, with no dangling bond, by Wooten, Winer and Weaire's bond switching on our own rough springs, at a chosen 2.1 g/cm³, so its chemistry is assumed, and a deposited film has more defects. The learned potential PET-MAD-S 1.6 then relaxed each, with or without a brief anneal, and kept whichever of 50 or more local disturbances lowered it, and r²SCAN+rVV10 relaxed it to zero stress. This case tried 5 of them, with their atoms relaxed again in VASP.", "check_against_measurements": "This case has no verdict of its own. r²SCAN+rVV10's medians, with zero-point energy, were compared with measurements by marks that were set beforehand. Plain, melt-quenched amorphous SiO₂ passes, against silica glass. For He, Ne, H₂, O₂, Ar and N₂ the barriers to diffusion are off by 0.11 eV (14%) on average, and the permeabilities, at 200 to 1,000 °C, by a factor of 5. With Kr too, the permeabilities' activation energies are off by 0.16 eV (19%). Ar's barriers are too high, and O₂'s and N₂'s too low. SiO₂ of ordinary density that was built by bond switching is too open: its permeabilities are about 30 times too high, and their activation energies just miss their mark of 25%. A looser set of four barriers to diffusion, whose real films may differ from these cells, is off by 44%, and misses its mark of 35%. He's in amorphous ZrSiO₄ is within 1%, and water's is too low by under 10% in SiO₂ and by about a quarter in porous SiCOH, but H₂'s in hydrogenated carbon is six times too high. Against membranes that probably have pores or defects, with no mark, the activation energies of He and H₂ in SiC:H are six to eight times too high, and in the most methylated SiCOH, He's is about 20% too high and CO₂'s a third of the measured one. So a deposited film may pass a gas far more easily than these cells do.", "known_errors": "These are of the barrier to permeation in r²SCAN+rVV10, with percentages of the values' mean size. A case's cells scatter by 0.42 eV (37%) on average, as a standard deviation, so a median of five is itself rough. In cells of 22 films, nearly all of light elements, eight k-points or single points in a second code (our DFT code) each moved it by under 0.01 eV (under 1%) on average. Relaxing at the final settings moved it by 0.02 eV (1%), mostly through one cell that fell by a fifth. In the learned potential, eight copies of the cell with one molecule lowered it by 0.04 eV (3%) on average, and by up to 0.12 eV, in the 20 that converged. A harder search from another seed gave the same value, to 0.03 eV, in 24 of 28 cells, a lower one in two, a higher one in one, and no path in one. ", "film_alone": {"atoms_in_a_cell": {"Si": 36, "F": 8, "O": 68}, "density_g_per_cm3": 2.19, "median_gap_at_Γ_eV": {"r²SCAN+rVV10": 6.45, "rev-vdW-DF2": 5.65, "PBE0-D3(BJ)": 8.45, "r²SCAN": 6.57}}, "definitions": "A cell's path is the lowest that was found on which the gas can go on without end, in any one direction, through the periodic film. A window is a narrow place between two voids, and a top is a maximum of the energy along a path. The barrier to permeation is the highest top's energy minus the free gas's, and is negative where the whole path lies below that. The barrier to diffusion is that top's energy minus the cell's lowest site's, for a gas that has come to equilibrium among the sites. The gas has to stay whole, with no new covalent bond, though it may bind to a metal's ion, and H₂O, NH₃, HF and H₂ to any cation. Nothing here includes pinholes, cracks, grain boundaries, pores wider than a cell or transport after a reaction, any of which can carry far more in a real film. The potential searched the windows, dropping any hop in which the gas reacts, and it alone shows that a path joins up. DFT converged those of its tops that could be the highest, and their rivals, and then relaxed to both sides of the highest. A ring is a loop of the film's bonds at that top. The gas is followed in straight lines from the top to the minima on both sides, and may cross the smallest ring well before or after the top, which counts only if that ring is still whole. A larger ring is also named if one was found around the gas at the top. A top's lowest vibration is taken for the one along the path, and is left out. The gas's vibrations are harmonic, with the film held. One whose force constant is negative or under 0.05 eV/Å² is listed as soft, and is raised to that wherever it's used. The film's strain energy is that of its atoms as they stand, with the gas taken away, minus the relaxed film's. Two of the film's atoms count as bonded up to 0.33 Å beyond their covalent radii's sum, but not a metal to a metal, Si or Ge, nor two cations that only share an edge. A bond is listed as broken or made only if their distance also changes by more than 0.5 Å.", "cells_with_a_value": 5, "median_barrier_to_permeation_eV": {"r²SCAN+rVV10": 0.19, "rev-vdW-DF2": 0.22, "PBE0-D3(BJ)": 0.19, "r²SCAN": 0.28}, "methods_with_dispersion_agree_on_that": {"on_the_sign": true, "spread_eV": 0.03, "as_a_percent_of_r²SCAN+rVV10's": 16}, "median_barrier_to_diffusion_eV": {"r²SCAN+rVV10": 0.31, "rev-vdW-DF2": 0.36, "PBE0-D3(BJ)": 0.33, "r²SCAN": 0.32}, "r²SCAN+rVV10's_medians_with_the_gas's_zero-point_energy_eV": {"permeation": 0.29, "diffusion": 0.37}, "rough_permeability": {"about": "By transition-state theory at each cell's highest top alone: (kT/h) × (q_top/q_gas) × exp(−E/kT) × L²/(3V) ÷ RT. E is the barrier to permeation with no zero-point energy, L the path's repeat and V the cell's volume. q_top is the partition function of the gas's vibrations there, less the lowest, and q_gas the free ideal gas's in a unit volume, both from the bottoms of their wells. Every method takes r²SCAN+rVV10's vibrations. For a dilute gas, the flux through a film is this times the difference in pressure, divided by the thickness. It leaves out other paths and tops, tunnelling, the film's own motion and any change in the film on heating. It's therefore uncertain by a power of ten at best, and by many where the barrier is high, the film is cold or the cells differ.", "median_log10_of_mol_per_m_s_Pa": {"25 °C": {"r²SCAN+rVV10": -17.3, "rev-vdW-DF2": -17.7, "PBE0-D3(BJ)": -17.2, "r²SCAN": -18.8}, "200 °C": {"r²SCAN+rVV10": -15.6, "rev-vdW-DF2": -15.8, "PBE0-D3(BJ)": -15.5, "r²SCAN": -16.5}, "400 °C": {"r²SCAN+rVV10": -14.6, "rev-vdW-DF2": -14.8, "PBE0-D3(BJ)": -14.6, "r²SCAN": -15.3}, "900 °C": {"r²SCAN+rVV10": -13.6, "rev-vdW-DF2": -13.7, "PBE0-D3(BJ)": -13.6, "r²SCAN": -14.0}}, "r²SCAN+rVV10's_in_each_cell": {"25 °C": [-18.0, -17.3, -20.8, -15.3, -13.6], "200 °C": [-16.0, -15.6, -17.9, -14.1, -13.0], "400 °C": [-15.0, -14.6, -16.3, -13.5, -12.7], "900 °C": [-13.8, -13.6, -14.7, -12.7, -12.2]}}, "by_cell": {"cell 1": {"search": "The potential tried 73 windows and relaxed 34 hops among 28 sites, in 20,870 force calls. The path repeats after 11.6 Å. DFT was run at 1 of its 4 tops, and at 2 of rival paths.", "highest_top": {"energy_above_the_free_gas_eV": {"r²SCAN+rVV10": 0.23, "rev-vdW-DF2": 0.26, "PBE0-D3(BJ)": 0.23, "r²SCAN": 0.32}, "r²SCAN+rVV10": {"it_is": "a converged saddle", "zero-point_energy_above_the_free_gas's_eV": 0.1, "gas's_wavenumbers_per_cm": [130, 350, 390, 630, 4430], "gas's_bonds_Å": [0.741], "nearest_contacts_Å": "H···O 2.37, H···O 2.46, H···O 2.50, H···O 2.58, H···O 2.67, H···Si 2.79", "gas's_Bader_charge": 0.01, "from_its_centre_to_the_untouched_film's_nearest_atom_Å": 2.06, "film's_largest_move_Å": "F 0.44", "film's_strain_energy_eV": 0.14, "film's_bonds_changed": "none", "gas's_atoms_from_its_centre_Å": "H 0.34 -0.14 0.07; H -0.34 0.14 -0.07", "film's_atoms_within_4_Å_of_that_centre": "O -0.35 1.05 2.22; O -0.03 -0.68 -2.50; O 1.43 -2.08 -0.71; O -1.71 1.31 -1.81; Si 0.30 -2.13 -1.87; O 0.96 -1.24 2.43; O -1.50 2.65 0.41; Si -0.19 -0.31 3.08; O -1.07 -2.69 -1.27; Si -1.33 0.19 -2.89; Si -1.20 2.38 1.96; Si -2.44 2.41 -0.88; O -1.59 -1.12 3.06; O -1.83 -3.01 1.24; F 2.57 0.95 -2.72; Si 2.26 -3.27 0.02; F 1.92 3.39 -0.82"}}, "barrier_to_diffusion_eV": {"r²SCAN+rVV10": 0.36, "rev-vdW-DF2": 0.39, "PBE0-D3(BJ)": 0.37, "r²SCAN": 0.36}, "the_step_across_that_top_in_r²SCAN+rVV10": {"gas's_move_Å": 5.3, "film's_largest_move_Å": 0.2, "smallest_ring_found_that_the_gas_passes_through": "Si₇O₇", "top_above_the_minima_on_its_two_sides,_at_the_relaxations'_settings_eV": [0.24, 0.37]}}, "cell 2": {"search": "The potential tried 71 windows and relaxed 20 hops among 32 sites, in 11,869 force calls. The path repeats after 11.8 Å. DFT was run at 2 of its 4 tops, and at 0 of rival paths.", "highest_top": {"energy_above_the_free_gas_eV": {"r²SCAN+rVV10": 0.19, "rev-vdW-DF2": 0.22, "PBE0-D3(BJ)": 0.19, "r²SCAN": 0.28}, "r²SCAN+rVV10": {"it_is": "a converged saddle", "zero-point_energy_above_the_free_gas's_eV": 0.1, "gas's_wavenumbers_per_cm": [130, 310, 470, 620, 4420], "gas's_bonds_Å": [0.741], "nearest_contacts_Å": "H···O 2.29, H···O 2.41, H···O 2.60, H···F 2.65, H···O 2.67, H···Si 2.82", "gas's_Bader_charge": 0.01, "from_its_centre_to_the_untouched_film's_nearest_atom_Å": 2.19, "film's_largest_move_Å": "O 0.37", "film's_strain_energy_eV": 0.1, "film's_bonds_changed": "none", "gas's_atoms_from_its_centre_Å": "H 0.10 0.31 0.17; H -0.10 -0.31 -0.17", "film's_atoms_within_4_Å_of_that_centre": "O 1.12 -1.28 -1.85; O -1.84 1.19 1.31; F 2.45 -0.88 0.32; O -0.47 -0.63 2.61; O -1.07 2.38 -0.89; Si 2.48 -0.68 -1.25; Si -1.94 -0.12 2.22; Si -2.35 1.95 0.00; O 2.63 0.88 -1.61; O -2.73 -1.31 1.45; O -3.26 0.95 -0.92; Si 0.28 -1.54 -3.20; O -1.17 -2.14 -2.83; O 2.50 1.38 2.71; Si -0.52 3.32 -2.05; Si -0.01 -1.94 3.44; O 0.03 -3.17 2.40"}}, "barrier_to_diffusion_eV": {"r²SCAN+rVV10": 0.31, "rev-vdW-DF2": 0.36, "PBE0-D3(BJ)": 0.33, "r²SCAN": 0.32}, "the_step_across_that_top_in_r²SCAN+rVV10": {"gas's_move_Å": 8.3, "film's_largest_move_Å": 0.1, "smallest_ring_found_that_the_gas_passes_through": "Si₉O₉", "larger_ring_found_around_the_gas_at_the_top": "Si₁₁O₁₁", "top_above_the_minima_on_its_two_sides,_at_the_relaxations'_settings_eV": [0.33, 0.32]}}, "cell 3": {"search": "The potential tried 74 windows and relaxed 47 hops among 39 sites, in 28,552 force calls. The path repeats after 11.6 Å. DFT was run at 3 of its 7 tops, and at 2 of rival paths.", "highest_top": {"energy_above_the_free_gas_eV": {"r²SCAN+rVV10": 0.38, "rev-vdW-DF2": 0.4, "PBE0-D3(BJ)": 0.38, "r²SCAN": 0.47}, "r²SCAN+rVV10": {"it_is": "a converged saddle", "zero-point_energy_above_the_free_gas's_eV": 0.1, "gas's_wavenumbers_per_cm": [240, 330, 470, 570, 4480], "gas's_bonds_Å": [0.738], "nearest_contacts_Å": "H···F 2.09, H···F 2.27, H···O 2.41, H···O 2.58, H···O 2.70, H···O 2.92", "gas's_Bader_charge": 0.02, "from_its_centre_to_the_untouched_film's_nearest_atom_Å": 1.83, "film's_largest_move_Å": "F 0.60", "film's_strain_energy_eV": 0.23, "film's_bonds_changed": "none", "gas's_atoms_from_its_centre_Å": "H -0.16 -0.26 0.20; H 0.16 0.26 -0.20", "film's_atoms_within_4_Å_of_that_centre": "F -1.16 -0.36 2.03; F -1.16 0.21 -2.05; O 1.94 1.39 0.97; O 0.71 -2.09 -1.59; O 2.55 -0.22 -1.04; O -1.58 -2.74 -0.41; Si 3.13 0.66 0.19; Si -2.45 1.09 -1.83; Si 2.27 -1.69 -1.67; Si 1.16 2.35 1.98; O 0.43 1.46 3.09; Si -0.81 0.48 3.33; O 0.10 3.26 1.17; O -2.05 2.55 -1.26; Si -0.56 -3.08 -1.62; O -3.51 0.37 -0.86; O -3.43 -1.48 0.96"}}, "barrier_to_diffusion_eV": {"r²SCAN+rVV10": 0.51, "rev-vdW-DF2": 0.53, "PBE0-D3(BJ)": 0.52, "r²SCAN": 0.52}, "the_step_across_that_top_in_r²SCAN+rVV10": {"gas's_move_Å": 5.9, "film's_largest_move_Å": 0.5, "smallest_ring_found_that_the_gas_passes_through": "Si₈O₈", "top_above_the_minima_on_its_two_sides,_at_the_relaxations'_settings_eV": [0.49, 0.15]}}, "cell 4": {"search": "The potential tried 71 windows and relaxed 16 hops among 33 sites, in 8,946 force calls. The path repeats after 11.8 Å. DFT was run at 3 of its 4 tops, and at 0 of rival paths.", "highest_top": {"energy_above_the_free_gas_eV": {"r²SCAN+rVV10": 0.11, "rev-vdW-DF2": 0.13, "PBE0-D3(BJ)": 0.1, "r²SCAN": 0.2}, "r²SCAN+rVV10": {"it_is": "a converged saddle", "zero-point_energy_above_the_free_gas's_eV": 0.07, "gas's_wavenumbers_per_cm": ["soft", 210, 250, 560, 4430], "gas's_bonds_Å": [0.741], "nearest_contacts_Å": "H···O 2.51, H···O 2.62, H···O 2.67, H···O 2.85, H···O 2.99, H···Si 2.99", "gas's_Bader_charge": 0.01, "from_its_centre_to_the_untouched_film's_nearest_atom_Å": 2.4, "film's_largest_move_Å": "O 0.21", "film's_strain_energy_eV": 0.05, "film's_bonds_changed": "none", "gas's_atoms_from_its_centre_Å": "H -0.35 -0.12 -0.02; H 0.35 0.12 0.02", "film's_atoms_within_4_Å_of_that_centre": "O -0.21 -1.12 -2.31; O -0.10 -0.05 2.64; O -0.43 2.22 1.37; O 1.46 -2.42 -0.69; Si -0.98 1.30 2.57; Si 0.17 -2.56 -1.66; O -1.35 1.25 -2.48; Si -1.39 -0.27 -3.00; O -0.23 3.17 -1.08; O -1.07 -3.11 -0.83; O -2.52 0.96 2.31; Si -0.63 3.52 0.44; Si -1.01 2.82 -2.45; Si 0.70 -0.91 3.73; Si 3.06 -2.40 -0.51; O -2.79 -0.95 -2.59; F 3.34 -1.96 0.98"}}, "barrier_to_diffusion_eV": {"r²SCAN+rVV10": 0.23, "rev-vdW-DF2": 0.23, "PBE0-D3(BJ)": 0.23, "r²SCAN": 0.23}, "the_step_across_that_top_in_r²SCAN+rVV10": {"gas's_move_Å": 4.6, "film's_largest_move_Å": 0.1, "smallest_ring_found_that_the_gas_passes_through": "Si₈O₈", "top_above_the_minima_on_its_two_sides,_at_the_relaxations'_settings_eV": [0.14, 0.22]}}, "cell 5": {"search": "The potential tried 71 windows and relaxed 27 hops among 46 sites, in 11,173 force calls. The path repeats after 17.0 Å. DFT was run at 9 of its 10 tops, and at 0 of rival paths.", "highest_top": {"energy_above_the_free_gas_eV": {"r²SCAN+rVV10": 0.02, "rev-vdW-DF2": 0.05, "PBE0-D3(BJ)": -0.01, "r²SCAN": 0.1}, "r²SCAN+rVV10": {"it_is": "a converged saddle", "zero-point_energy_above_the_free_gas's_eV": 0.07, "gas's_wavenumbers_per_cm": [170, 260, 280, 420, 4400], "gas's_bonds_Å": [0.743], "nearest_contacts_Å": "H···O 2.39, H···O 2.50, H···O 2.71, H···F 2.76, H···F 3.17, H···O 3.23", "gas's_Bader_charge": 0.01, "from_its_centre_to_the_untouched_film's_nearest_atom_Å": 2.5, "film's_largest_move_Å": "O 0.18", "film's_strain_energy_eV": 0.03, "film's_bonds_changed": "none", "gas's_atoms_from_its_centre_Å": "H -0.16 0.33 0.00; H 0.16 -0.33 0.00", "film's_atoms_within_4_Å_of_that_centre": "O 1.49 2.16 0.40; O 0.50 -2.37 -1.20; O -2.54 -0.84 0.59; F -2.44 1.73 0.70; F 1.70 -0.03 -2.76; O 2.42 0.46 2.17; Si 1.87 1.97 1.94; Si -0.74 -2.62 -2.22; Si -3.37 0.48 0.95; Si -2.62 -2.39 0.15; Si 1.72 2.96 -0.96; O 0.37 3.04 -1.83; O -2.09 -2.59 -1.36; O -0.72 -1.46 -3.34; O 0.58 2.35 2.84; O -1.73 -3.28 1.16; Si 1.93 -3.11 -1.36"}}, "barrier_to_diffusion_eV": {"r²SCAN+rVV10": 0.15, "rev-vdW-DF2": 0.18, "PBE0-D3(BJ)": 0.13, "r²SCAN": 0.15}, "the_step_across_that_top_in_r²SCAN+rVV10": {"gas's_move_Å": 4.7, "film's_largest_move_Å": 0.1, "smallest_ring_found_that_the_gas_passes_through": "Si₁₂O₁₂", "top_above_the_minima_on_its_two_sides,_at_the_relaxations'_settings_eV": [0.08, 0.15]}}}, "run_times": ["r²SCAN+rVV10 relaxation and vibrations of the free gas, in VASP (2 atoms): 198 s on 16 vCPUs (AMD EPYC).", "single points in r²SCAN+rVV10, then rev-vdW-DF2, then r²SCAN, then PBE0-D3(BJ), in VASP, 16 runs (2 to 114 atoms): 162 to 2,234 s each on 16 vCPUs (AMD EPYC, Intel Xeon).", "r²SCAN+rVV10 relaxation of the film alone, in VASP, 8 runs (112 atoms): 262 to 528 s each on 16 vCPUs (AMD EPYC, Intel Xeon).", "the search for sites and paths with the learned potential PET-MAD-S 1.6, 5 runs (114 atoms): 1,118 to 4,759 s each on 16 vCPUs (AMD EPYC).", "r²SCAN+rVV10 relaxation of the gas at a site, in VASP, 20 runs (114 atoms): 147 to 1,339 s each on 16 vCPUs (AMD EPYC, Intel Xeon).", "r²SCAN+rVV10 search for the saddle at a top, in VASP, 22 runs (114 atoms): 321 to 1,653 s each on 16 vCPUs (AMD EPYC, Intel Xeon).", "r²SCAN+rVV10 relaxations from both sides of the highest top, in VASP, 5 runs (114 atoms): 1,049 to 1,771 s each on 16 vCPUs (AMD EPYC, Intel Xeon).", "single points in r²SCAN+rVV10, in VASP, 10 runs (112 atoms): 236 to 383 s each on 16 vCPUs (AMD EPYC, Intel Xeon).", "r²SCAN+rVV10 vibrations of the gas in the held film, in VASP, 10 runs (114 atoms): 563 to 890 s each on 16 vCPUs (AMD EPYC, Intel Xeon)."]}